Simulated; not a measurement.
{"formula": "NdAuGe", "space_group": "P6_3mc", "property": "orbital make-up of the electronic states", "method": {"name": "r²SCAN, with Löwdin's projections of the states", "program": "our DFT code", "known_error": "In our tests on 61 crystals, our DFT code and VASP agreed within 0.05 eV on a centre and 1 point on a share nine times in ten, but another choice of orbitals often changes a share by 10 to 60% of itself, and typically moves a centre by 0.1 eV, or by 0.3 for an early metal's d and 0.7 for a metal's p."}, "notes": ["Our DFT code projects the states on free atoms' orbitals, made orthogonal by Löwdin's method, and our own script averages over energy, so counts and shares are approximate.", "A shell's centre is the mean energy of the middle 80% of its filled states, over all its element's atoms, and its marks are the means around their 10% and 90% points. Its count includes its share of the bonds, so a formally empty shell has one too.", "Energies are from the Fermi level, and states are counted down to −12 eV, or −17 for Nd 5d, Ge 4s and Ge 4p. A shell may have gaps between its marks, so its centre is a mean and needn't be a level. Weight in a distant band can pull a mark far out, and the centre too.", "Densities of states are of both spins, and are converged to about 5%, except beside narrow peaks and in dips. Those at the Fermi level are averaged over about 0.1 eV, so beside a steep edge they take in its tail.", "The rest of the states lies in shells that aren't named, such as most elements' outer s, or in no orbital, as between the atoms. Most metals' empty p shells aren't projected on, so their neighbours' counts and shares take in part of that weight.", "The d shell of Nd is wide enough to take in part of the neighbours' states, so its weight in the filled states and at the Fermi level can be too high.", "These states are calculated without spin–orbit coupling, which would split Au 5d.", "The remaining notes are on the crystal's structure and ground state.", "Nd is calculated as trivalent, with its 4f electrons held in the core, so their moment and levels are left out. Its PAW file is pslibrary's, regenerated with an added f projector that was set by agreement with VASP.", "The ground state's values with spin–orbit coupling are our DFT code's without it, plus the changes that VASP finds in r²SCAN, since our DFT code can't add it with our PAW files that hold 4f electrons in the core."], "caution": "The crystal's structure or ground state is in some doubt; see the notes after the results.", "structure": {"cell": {"a": 4.44, "c": 7.988}, "sites": [["Nd", "2a", 0, 0, 0], ["Au", "2b", "1/3", "2/3", 0.2336], ["Ge", "2b", "1/3", "2/3", 0.7769]], "relaxed_in": "r²SCAN", "starting_structure": "a calculated one from the Materials Project"}, "values": {"filled_shells": {"Nd 5d": {"electrons_per_atom": 2.1, "centre_eV": -2.97, "lower_mark_eV": -7.6, "upper_mark_eV": -0.9}, "Au 5d": {"electrons_per_atom": 9.5, "centre_eV": -5.45, "lower_mark_eV": -6.3, "upper_mark_eV": -4.2}, "Ge 4s": {"electrons_per_atom": 1.4, "centre_eV": -9.01, "lower_mark_eV": -10.1, "upper_mark_eV": -3.7}, "Ge 4p": {"electrons_per_atom": 3.2, "centre_eV": -2.88, "lower_mark_eV": -6.2, "upper_mark_eV": -1.0}}, "states_at_the_fermi_level_per_eV_per_atom": 0.26, "mean_states_per_eV_per_atom_in_ranges_from_the_fermi_level": {"−1.5 to 0 eV": 0.47, "−0.3 to 0 eV": 0.11, "0 to 0.3 eV": 0.63, "0 to 1.5 eV": 0.45}, "shares_at_the_fermi_level_percent": {"Nd 5d": 64, "Ge 4p": 16, "Au 5d": 5, "Ge 4s": 1, "the rest": 15}, "states_at_the_fermi_level_per_eV_per_atom_of_its_element": {"Nd 5d": 0.51, "Au 5d": 0.036, "Ge 4s": 0.007, "Ge 4p": 0.12}}, "ground_state": {"method": "r²SCAN", "program": "our DFT code", "energy_above_hull_meV_per_atom": 0, "magnetic_order_without_4f_moments": "none"}, "notes_on_the_results": {"notes": ["Within 1.5 eV of the Fermi level the density of states, per eV and atom and averaged over about 0.1 eV, is highest (1.24) at −1.20 eV. It stays above half of that from −1.53 to −0.98 eV, which reaches beyond those 1.5 eV. Within 1.5 eV of the Fermi level it is lowest (0.074) at −0.25 eV.", "The remaining notes are on the crystal's structure and ground state.", "Learned potentials relaxed some other structures of this formula and put them higher, and DFT didn't calculate them, so one may still be lower."]}, "run_times": {"this_property": ["Our DFT code, r²SCAN single point with density of states (6 atoms, 405 k-points, 2,601-point k-mesh for the density of states): 49 s on 4 vCPUs (AMD EPYC)."]}}